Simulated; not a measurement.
{"formula": "PdCuAuIn", "space_group": "F-43m", "property": "orbital make-up of the electronic states", "method": {"name": "r²SCAN, with Löwdin's projections of the states", "program": "our DFT code", "known_error": "In our tests on 61 crystals, our DFT code and VASP agreed within 0.05 eV on a centre and 1 point on a share nine times in ten, but another choice of orbitals often changes a share by 10 to 60% of itself, and typically moves a centre by 0.1 eV, or by 0.3 for an early metal's d and 0.7 for a metal's p."}, "notes": ["Our DFT code projects the states on free atoms' orbitals, made orthogonal by Löwdin's method, and our own script averages over energy, so counts and shares are approximate.", "A shell's centre is the mean energy of the middle 80% of its filled states, over all its element's atoms, and its marks are the means around their 10% and 90% points. Its count includes its share of the bonds, so a formally empty shell has one too.", "Energies are from the Fermi level, and states are counted down to −12 eV, or −17 for In 5s and In 5p. A shell may have gaps between its marks, so its centre is a mean and needn't be a level. Weight in a distant band can pull a mark far out, and the centre too.", "Densities of states are of both spins, and are converged to about 5%, except beside narrow peaks and in dips. Those at the Fermi level are averaged over about 0.1 eV, so beside a steep edge they take in its tail.", "The rest of the states lies in shells that aren't named, such as most elements' outer s, or in no orbital, as between the atoms. Most metals' empty p shells aren't projected on, so their neighbours' counts and shares take in part of that weight.", "These states are calculated without spin–orbit coupling, which would split Au 5d and In 5p."], "values": {"filled_shells": {"Pd 4d": {"electrons_per_atom": 9.4, "centre_eV": -3.06, "lower_mark_eV": -5.4, "upper_mark_eV": -1.7}, "Cu 3d": {"electrons_per_atom": 9.8, "centre_eV": -2.9, "lower_mark_eV": -4.3, "upper_mark_eV": -2.2}, "Au 5d": {"electrons_per_atom": 9.7, "centre_eV": -4.74, "lower_mark_eV": -5.9, "upper_mark_eV": -2.4}, "In 5s": {"electrons_per_atom": 1.2, "centre_eV": -6.45, "lower_mark_eV": -8.7, "upper_mark_eV": -1.8}, "In 5p": {"electrons_per_atom": 2.4, "centre_eV": -3.73, "lower_mark_eV": -6.9, "upper_mark_eV": -0.5}}, "states_at_the_fermi_level_per_eV_per_atom": 0.31, "mean_states_per_eV_per_atom_in_ranges_from_the_fermi_level": {"−1.5 to 0 eV": 0.37, "−0.3 to 0 eV": 0.32, "0 to 0.3 eV": 0.3, "0 to 1.5 eV": 0.27}, "shares_at_the_fermi_level_percent": {"In 5p": 36, "Pd 4d": 19, "Au 5d": 8, "In 5s": 7, "Cu 3d": 7, "the rest": 23}, "states_at_the_fermi_level_per_eV_per_atom_of_its_element": {"Pd 4d": 0.23, "Cu 3d": 0.09, "Au 5d": 0.096, "In 5s": 0.092, "In 5p": 0.44}}, "structure": {"cell": {"a": 6.359}, "sites": [["Pd", "4a", 0, 0, 0], ["Cu", "4b", 0.5, 0.5, 0.5], ["Au", "4c", 0.25, 0.25, 0.25], ["In", "4d", 0.75, 0.75, 0.75]], "relaxed_in": "r²SCAN", "starting_structure": "a calculated one from the Open Quantum Materials Database"}, "ground_state": {"method": "r²SCAN", "program": "our DFT code", "energy_above_hull_meV_per_atom": 73, "magnetic_order": "none"}, "notes_on_the_results": {"notes": ["Within 1.5 eV of the Fermi level the density of states, per eV and atom and averaged over about 0.1 eV, is highest (0.47) at −1.20 eV. Within 1.5 eV of the Fermi level it is lowest (0.23) at the upper end of that range."]}, "run_times": {"this_property": ["Our DFT code, r²SCAN single point with density of states (4 atoms, 10×10×10 k-mesh, 18×18×18 k-mesh for the density of states): 35 s on 4 vCPUs (Intel Xeon)."]}}